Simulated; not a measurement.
{"formula": "C5H5CuN6O", "space_group": "P2_1/c", "property": "Bader charges", "method": {"name": "r²SCAN+rVV10, with Bader's analysis of the density", "program": "our DFT code", "known_error": "In our tests on over 100 crystals, our DFT code's and VASP's mean charges of an element differed by 0.01 e in the median, and by about 0.3 e at most, in perchlorates, where our DFT code's match a calculation with all the electrons."}, "notes": ["Sites are numbered by element in the order of the structure's list, and are given only where an element's atoms differ by 0.05 e or more.", "A Bader charge is not an oxidation state: in a salt it's usually smaller, and in an alloy it also counts how the atoms share the space.", "Our own script averages the atoms' charges, and gives any maximum of the density on a bond between two like atoms of a non-metal or metalloid to those atoms.", "The remaining notes are on the crystal's structure and ground state.", "r²SCAN makes azides too stable beside N₂. So an azide can seem stable though the real one would release energy by giving off N₂.", "r²SCAN+rVV10 puts Cu's and Ag's filled d levels too high, so such a compound's gap is typically 0.6 to 1.1 eV too narrow, and can close."], "structure": {"cell": {"a": 5.403, "b": 5.385, "c": 24.987, "beta": 98.64}, "sites": [["Cu", "4e", 0.0694, 0.1943, 0.2106], ["C", "4e", 0.0097, 0.7316, 0.6419], ["C", "4e", 0.0965, 0.1063, 0.3982], ["C", "4e", 0.3187, 0.5343, 0.3799], ["C", "4e", 0.3301, 0.5671, 0.5472], ["C", "4e", 0.4245, 0.1313, 0.9194], ["O", "4e", 0.2273, 0.1337, 0.0545], ["N", "4e", 0.0986, 0.0145, 0.849], ["N", "4e", 0.1887, 0.5773, 0.7666], ["N", "4e", 0.2353, 0.7355, 0.5109], ["N", "4e", 0.3137, 0.155, 0.4294], ["N", "4e", 0.3769, 0.1289, 0.7067], ["N", "4e", 0.4079, 0.609, 0.7795], ["H", "4e", -0.0004, 0.5644, 0.9054], ["H", "4e", 0.0663, 0.7021, 0.4872], ["H", "4e", 0.1846, 0.7235, 0.1672], ["H", "4e", 0.3281, 0.6048, 0.0063], ["H", "4e", 0.4118, 0.7077, 0.374]], "relaxed_in": "r²SCAN+rVV10", "starting_structure": "a measured one from the Crystallography Open Database"}, "values": {"mean_charges_e": {"Cu": 0.85, "C": 0.75, "O": -1.25, "N": -0.79, "H": 0.27}, "charges_of_unlike_sites_e": {"C1": 0.53, "C2": 0.56, "C3": 0.54, "C4": 1.57, "C5": 0.56, "N1": -1.3, "N2": -0.36, "N3": -1.34, "N4": -1.27, "N5": -0.26, "N6": -0.2, "H1": 0.12, "H2": 0.52, "H3": 0.13, "H4": 0.48, "H5": 0.13}, "mean_basin_volumes_Å3": {"Cu": 13.0, "C": 8.3, "O": 17.4, "N": 14.1, "H": 4.4}}, "ground_state": {"method": "r²SCAN+rVV10", "program": "our DFT code", "energy_above_hull_meV_per_atom": 271, "magnetic_order": "none"}, "notes_on_the_results": {"notes": ["The remaining notes are on the crystal's structure and ground state.", "Its volume ends 8% smaller than in the measured structure from which it began. The calculation leaves out thermal and zero-point expansion."]}, "run_times": {"this_property": ["Our DFT code, r²SCAN+rVV10 single point with Bader charges (72 atoms, 60 k-points): 61 s on 16 vCPUs (AMD EPYC)."]}}